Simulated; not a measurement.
{"formula": "TbNbO4", "space_group": "C2/c", "property": "Bader charges", "method": {"name": "r²SCAN, with Bader's analysis of the density", "program": "our DFT code", "known_error": "In our tests on ten compounds of lanthanides with 4f in the core, our DFT code's charge on the lanthanide was 0.03 to 0.08 e higher than VASP's, and no other element's differed by more."}, "notes": ["Sites are numbered by element in the order of the structure's list, and are given only where an element's atoms differ by 0.05 e or more.", "A Bader charge is not an oxidation state: in a salt it's usually smaller, and in an alloy it also counts how the atoms share the space.", "Our own script averages the atoms' charges, and gives any maximum of the density on a bond between two like atoms of a non-metal or metalloid to those atoms.", "The remaining notes are on the crystal's structure and ground state.", "Tb is calculated as trivalent, with its 4f electrons held in the core, so their moment and levels are left out. Its PAW file is pslibrary's, regenerated with an added f projector that was set by agreement with VASP.", "Tb's filled 4f level can really lie above the anions' bands, and narrow the gap greatly.", "The gap in r²SCAN is usually too narrow, unless a real 4f level lies inside it."], "values": {"mean_charges_e": {"Tb": 2.27, "Nb": 2.8, "O": -1.27}, "charges_of_unlike_sites_e": {"O1": -1.24, "O2": -1.3}, "mean_basin_volumes_Å3": {"Tb": 13.1, "Nb": 9.6, "O": 12.9}}, "structure": {"cell": {"a": 7.106, "b": 11.018, "c": 5.104, "beta": 131.81}, "sites": [["Tb", "4e", 0, 0.1284, 0.25], ["Nb", "4e", 0, 0.6081, 0.25], ["O", "8f", 0.1593, 0.2898, 0.6612], ["O", "8f", 0.2466, 0.4675, 0.1997]], "relaxed_in": "r²SCAN", "starting_structure": "a calculated one from the Materials Project"}, "ground_state": {"method": "r²SCAN", "program": "our DFT code", "energy_above_hull_meV_per_atom": 0, "magnetic_order_without_4f_moments": "none"}, "run_times": {"this_property": ["Our DFT code, r²SCAN single point with Bader charges (12 atoms, 288 k-points): 16 s on 4 vCPUs (AMD EPYC)."]}}